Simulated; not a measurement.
{"formula": "CaRhSn3", "space_group": "I4mm", "property": "plasma frequency and Fermi velocity", "method": {"name": "r²SCAN", "program": "The DFT code and BoltzTraP2 26.3.1", "known_error": "In our tests on 28 metals, its plasma frequencies missed the measured ones by 13% in the median and were mostly too high, most of all in the magnets Fe and FeSn, at 1.7 and 2.6 times the measured."}, "notes": ["BoltzTraP2 interpolated the bands from 380 irreducible k-points. The sums over the Fermi surface are at 300 K, without spin–orbit coupling. The plasma frequency is Drude's, unscreened. All electrons are taken to have one mean free path λ, which isn't calculated. Correlations that make electrons heavier are left out."], "values": {"plasma_frequency_eV": 3.98, "rms_fermi_velocity_1e5_m_per_s": 6.48, "resistivity_times_mean_free_path_1e-16_ohm_m2": 20.9, "lowest_plasma_frequency_eV": 3.64, "highest_plasma_frequency_eV": 4.58, "resistivity_times_mean_free_path_along_best_axis_1e-16_ohm_m2": 16.0, "resistivity_times_mean_free_path_along_worst_axis_1e-16_ohm_m2": 24.7}, "structure": {"cell": {"a": 4.746, "c": 11.071}, "sites": [["Ca", "2a", 0, 0, 0], ["Rh", "2a", 0, 0, 0.3467], ["Sn", "2a", 0, 0, 0.574], ["Sn", "4b", 0, 0.5, 0.2495]], "relaxed_in": "r²SCAN", "starting_structure": "a calculated one from the Alexandria database"}, "ground_state": {"method": "r²SCAN", "program": "dft", "energy_above_hull_meV_per_atom": 76, "magnetic_order": "none"}, "notes_on_the_results": {"notes": ["The plasma frequency is 3.64 eV in the ab plane and 4.58 along c, with a root mean square of 3.98. On their own k-mesh, these sums have 0.36 states per eV and atom at the Fermi level.", "The resistivity times λ is 24.7 × 10⁻¹⁶ Ω m² in the ab plane and 16.0 along c, with a harmonic mean of 20.9."]}, "run_times": {"this_property": ["r²SCAN single point with band energies, 4 runs (5 atoms, 400 k-points): from 11 s (bands at 66 k-points) to 38 s (bands at 320 k-points) on 4 vCPUs (AMD EPYC), summing to 1.7 min.", "r²SCAN single point with band energies (5 atoms, 400 k-points, bands at 380 k-points): 12 s on 16 vCPUs (AMD EPYC).", "BoltzTraP2, band interpolation and Boltzmann transport, 3 runs (5 atoms, 4 bands): from 7 s (66 irreducible k-points) to 10 s (380 irreducible k-points) on 4 vCPUs (AMD EPYC), summing to 27 s.", "Together these used 12 vCPU-minutes."]}}